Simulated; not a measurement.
{"formula": "CeFe4P12", "space_group": "Im-3", "property": "point defect", "of": {"defect": "C on P's site"}, "method": {"name": "HSE06 supercell at one k-point, with the atoms held where r²SCAN left them after a search in PBEsol, and corrected for its size", "program": "VASP 6.6.1, with our DFT code for the band gap and the permittivities, and pydefect 0.10.1 for the correction"}, "notes": ["Charges from +1 to −1 were calculated, in a supercell of 68 atoms whose images lie 11.0 Å apart. There, at one mean-value k-point, away from Γ, VASP relaxed nine defect structures with PBEsol, and then, with r²SCAN, the best at each charge that the defect held. A relaxation stops, often at its first step in the second functional, once it is predicted to gain under 4 meV more in the first or 8 meV in the second, and that gain is counted. One that runs out of steps may have up to 50 meV left. The size correction (after Kumagai and Oba) uses a static permittivity of 38.", "The remaining notes are on the crystal's structure and ground state.", "r²SCAN leaves the 4f electron of trivalent Ce at the Fermi level, which can make an insulator a metal. A partly filled 4f shell has several states in r²SCAN, and a calculation can end in one that is up to 0.1 eV per atom above the lowest."], "caution": "Some of these results are doubtful; see the notes after them.", "structure": {"cell": {"a": 7.761}, "sites": [["Ce", "2a", 0, 0, 0], ["Fe", "8c", 0.25, 0.25, 0.25], ["P", "24g", 0, 0.151, 0.3513]], "relaxed_in": "r²SCAN", "starting_structure": "a calculated one from the Materials Project"}, "values": {"stable_charges": null, "transition_levels": null}, "ground_state": {"method": "r²SCAN", "program": "our DFT code", "energy_above_hull_meV_per_atom": 0, "magnetic_order": "none"}, "notes_on_the_results": {"notes": ["VASP then ran HSE06 on three of the defect's structures and on the perfect cell, with the atoms held. Those are the states that were stable in r²SCAN or might become so, and the hybrid hasn't tested any other charge. The valence-band top is the perfect cell's highest level, moved by r²SCAN's step from its k-point to the true top, and the gap of 1.2 eV is HSE06's by our DFT code.", "Its levels in HSE06 aren't settled, since not every run finished soundly.", "Counting from the valence-band top, the study from r²SCAN's energies, in the same gap, has (+1/−1) at 0.21 eV.", "These further numbers aren't settled. By HSE06's own states, at +1 and −1, (+1/−1) lies 0.05 eV above the valence-band top.", "The remaining notes are on the crystal's structure and ground state.", "At its size, the gap in r²SCAN is typically 20 to 40% too narrow, by our tests, and can be under half the real one."], "on_the_method": {"known_error": "Only two deep acceptors' levels were checked, which were 0.06 and 0.13 eV deeper than measured."}}, "run_times": {"this_property": ["Our DFT code, r²SCAN single point (17 atoms, 4×4×4 k-mesh): 22 s on 4 vCPUs (Intel Xeon Platinum 8175M).", "Our DFT code, HSE06 single point with band energies (17 atoms, 4×4×4 k-mesh, bands at 1 k-point): 54 s on 16 vCPUs (Intel Xeon).", "Our DFT code, r²SCAN single point with band energies (17 atoms, 5×5×5 k-mesh, bands at 4 k-points): 10 s on 4 vCPUs (Intel Xeon).", "Our DFT code, r²SCAN DFPT Γ-point phonons, permittivity and Born charges with their ground state (17 atoms, 6×6×6 k-mesh, 8×8×8 k-mesh for the field's response in a reduced basis): 9.9 min on 16 vCPUs (AMD EPYC).", "pydefect, finite-size charge corrections, 10 runs: 2 to 3 s each on 4 vCPUs, summing to 26 s.", "Its runs, timed or not, include those on the perfect crystal, and the semilocal search for the defect's structures."]}}